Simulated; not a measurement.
{"formula": "YCr6P4", "space_group": "P-6m2", "property": "magnetic ground state among collinear orders", "method": {"name": "r²SCAN", "program": "dft", "known_error": "On metals of V to Ni other than oxides and halides in our tests, it told rightly whether a magnet has a net moment or is an antiferromagnet in 82 of 96, made strong magnets' net moments 14% too large on average, and gave moments to 13 of 22 that have no magnetic order. Its competing phases and elements may have used any of our builds. Put on one zero, their energies agreed within 0.13 meV per atom in nine of ten, but about one magnetic run in fifty ended in another state."}, "notes": ["The moments are spins alone, and a site's is that within a sphere whose radius is about 0.4 of its atom's shortest bond.", "A label such as Cr1 counts that element's sites, in the structure's order.", "r²SCAN puts the magnetic metals Cr, Fe and Co too low in energy beside many of their compounds, so one that has been made can seem unstable, most of all where that element is among its competing phases.", "Plain r²SCAN's moments in the antiferromagnetic metals that we tested were about right where the measured ones are large, but 1 to 2 μB too high where those are about 2 μB or less. Plain r²SCAN also gives moments, small or large, to many metals that have no magnetic order.", "r²SCAN's large moments on Cr made several metals' volumes over 5% too large in our tests."], "caution": "Some of these results are doubtful; see the notes after them.", "values": {"magnetic_order": "antiferromagnetic", "kind_of_order_is_decided_in_this_method": true, "net_moment_μB_per_formula_unit": 0.0, "site_moments_μB": {"Cr1": [2.87, -2.87, 2.63, -2.63], "Cr2": [2.44, -2.44, 2.24, -2.24], "P1": [0.04, -0.04], "P2": [0.07, -0.07, 0.0]}, "list_of_orders": [{"order": "the ground state's order (spins opposed in none of the Cr2–Cr2 pairs at 2.67 Å, 2/3 of the Cr1–Cr1 pairs at 2.72 Å and all of the Cr1–Cr2 pairs at 2.85 Å)", "energy_meV_per_magnetic_atom": -130}, {"order": "spins opposed in none of the Cr2–Cr2 pairs at 2.67 Å, none of the Cr1–Cr1 pairs at 2.72 Å and all of the Cr1–Cr2 pairs at 2.85 Å", "energy_meV_per_magnetic_atom": -80}, {"order": "spins opposed in 2/3 of the Cr2–Cr2 pairs at 2.67 Å, 2/3 of the Cr1–Cr1 pairs at 2.72 Å and 2/3 of the Cr1–Cr2 pairs at 2.85 Å", "energy_meV_per_magnetic_atom": -52}, {"order": "parallel spins (1.7 to 2.2 μB on Cr)", "energy_meV_per_magnetic_atom": 0}]}, "structure": {"cell": {"a": 7.099, "c": 3.624}, "sites": [["Y", "1a", 0, 0, 0], ["Cr", "3j", 0.5388, 0.4612, 0], ["Cr", "3k", 0.2078, 0.7922, 0.5], ["P", "1c", "1/3", "2/3", 0], ["P", "3k", 0.8206, 0.1794, 0.5]], "relaxed_in": "r²SCAN", "starting_structure": "a guess, made by putting other elements into a structure that a learned potential had relaxed, and scaling its cell"}, "ground_state": {"method": "r²SCAN", "program": "dft", "energy_above_hull_meV_per_atom": 35}, "notes_on_the_results": {"notes": ["By their coarse meshes of k-points, the list's energies can be several meV off.", "Spins are parallel out to 2.67 Å, and opposed in 2/3 of the Cr1–Cr1 pairs at 2.72 Å and in all of the Cr1–Cr2 pairs at 2.85 Å.", "This is the lowest state found from 34 collinear starts. The list's distances and energies, per Cr, are from rougher runs with fewer k-points, on one structure close to the final one. With the two compared states relaxed and with the full k-points, this state lies 88 meV per Cr below parallel spins. The list leaves out further states, from −28 up.", "By our own fit to the orders' energies, the couplings compete. So a non-collinear order, which this search leaves out, is likely to be lower.", "In its magnetic order, a distortion strains the crystal by up to 0.3% and shifts atoms by up to 0.08 Å, which is averaged out in the structure that is given."]}}